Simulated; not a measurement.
{"material": "amorphous Y₂O₃ on GaAs", "family": "amorphous oxides melted in DFT on cubic channels", "design": {"channel": "GaAs", "host": "Y", "guest": null, "share": 0.4, "nitrogen": 0}, "what": "one periodic stack of amorphous Y₂O₃ and GaAs(001), with two interfaces", "formula": "Ga48Y50As40O87", "method": "A stack is periodic, with two abrupt interfaces on GaAs(001), and has no native oxide, interlayer, hydrogen or fixed charge. Both of the channel's faces end in Ga. The insulator has just enough extra anions to take the electrons of the faces' cut bonds. The insulator was first melted and quenched between the faces by the learned potential PET-MAD. It was melted again by Langevin dynamics in r²SCAN (420 eV, Γ point, steps of 3 fs, every mass set to 25 u), for 3.6 ps at 4500 K, and cooled over 8.1 ps. The channel was held as the potential had left it, and its outer three planes were freed below 1100 K. Then r²SCAN relaxed it for up to about eight steps at one k-point, with the channel's inner planes held, and lined up the two sides by the potentials at their atoms. The insulator's edges are medians over 6 cells of the glass alone, which PET-MAD quenched and r²SCAN relaxed. They are from PBE0 with 1/ε∞ of exact exchange, in one snapshot of PET-MAD's zero-point and 300 K vibrations. The channel's edges are HSE06's at r²SCAN's lattice, with the valence edge raised as spin–orbit coupling raises r²SCAN's. The code is our DFT code, but for the channel's lattice and spin–orbit shift and the glass's ε∞, which are VASP's.", "check_against_measurements": {"summary": "This method failed its check, on eight pairs whose measured values were already known, all by internal photoemission in one group. The insulator's conduction edge over the channel's valence edge was 0.46 eV off about its mean miss (root mean square), where 0.35 was asked. The same stacks gave about 0.6 without the DFT melt, and one value for every pair would give 0.22. The edge lay 0.4 eV too low on silicon, on average, with ZrO₂'s 0.9 eV too low, and 0.4 eV too high on Ge and GaAs. Barriers for holes weren't scored. The channel's gap, which the barrier for electrons subtracts, is unchecked, as are the density, the permittivity and the bonds.", "properties": {}}, "caveats": ["The channel's faces keep much of the shape that the potential gave them. In trials, about three quarters of silicon's bonds to the insulator outlasted the DFT melt, and a third of Ge's and GaAs's. A silica-rich glass may melt only in part, as half or more of a silica layer's bonds outlasted it too.", "A stack has a gap if r²SCAN gives it over 0.3 eV at its one k-point. The others are averaged in, and the mean is unsound if they are the majority.", "By our own rule, a cell is partly crystallised if its cations' strongest Bragg peak is over half a perfect crystal's. Glassy ones have 0.15 to 0.4 of it, and some lie between.", "The hybrid's gaps of these glasses can miss those of real films by about 2 eV either way. Silica's is 9.9 eV against a measured 8.9 (Afanas'ev and Stesmans, 2000)."], "this_stack": {"electron_barrier_ev": 1.352, "hole_barrier_ev": 2.88, "r2scan_gap_at_one_k_point_ev": 1.638}, "mean_of_all_stacks": {"electron_barrier_ev": 1.444, "hole_barrier_ev": 2.788, "percent_with_a_gap": 100.0}, "partly_crystallised": false, "strongest_bragg_peak_of_the_cations": 0.365, "mean_atom_of_the_channel_faces": {"bonds_to_insulator_anions": 2.062, "bonds_to_insulator_cations": 0.0, "bonds_along_the_face": 0.0, "share_with_under_four_bonds": 0.0}, "largest_force_left_ev_angstrom": 0.182, "without_the_dft_melt": {"electron_barrier_ev": 1.682, "hole_barrier_ev": 2.549}, "share_of_face_bonds_that_outlasted_the_dft_melt": 0.61, "share_of_insulator_bonds_that_outlasted_it": 0.14, "oxygen_oxygen_bonds": 0, "structure_from_learned_potential": {"lattice_angstrom": [[11.336, 0.0, 0.0], [0.0, 11.336, 0.0], [0.0, 0.0, 32.829]], "sites_fractional": [["Ga", 0.0481, 0.0448, 0.431], ["Ga", 0.2398, 0.253, 0.42], ["Ga", 0.9971, 0.4853, 0.4332], ["Ga", 0.2736, 0.7837, 0.4359], ["Ga", 0.4684, 0.0018, 0.4326], ["Ga", 0.779, 0.2854, 0.4351], ["Ga", 0.565, 0.5328, 0.4402], ["Ga", 0.7347, 0.7652, 0.4381], ["As", 0.1182, 0.3844, 0.3823], ["As", 0.3787, 0.1333, 0.3837], ["As", 0.1323, 0.8821, 0.3887], ["As", 0.389, 0.6305, 0.395], ["As", 0.6362, 0.386, 0.3906], ["As", 0.8798, 0.1317, 0.3933], ["As", 0.6165, 0.8851, 0.3918], ["As", 0.8803, 0.64, 0.3954], ["Ga", 0.997, 0.2487, 0.3441], ["Ga", 0.2529, 0.0007, 0.3437], ["Ga", 0.0026, 0.7539, 0.3474], ["Ga", 0.2564, 0.5081, 0.3456], ["Ga", 0.5079, 0.2589, 0.3446], ["Ga", 0.7525, 0.0035, 0.3481], ["Ga", 0.5037, 0.7546, 0.3463], ["Ga", 0.7611, 0.5131, 0.3472], ["As", 0.125, 0.125, 0.3022], ["As", 0.375, 0.375, 0.3022], ["As", 0.125, 0.625, 0.3022], ["As", 0.375, 0.875, 0.3022], ["As", 0.625, 0.125, 0.3022], ["As", 0.875, 0.375, 0.3022], ["As", 0.625, 0.625, 0.3022], ["As", 0.875, 0.875, 0.3022], ["Ga", 0.0, 0.0, 0.259], ["Ga", 0.25, 0.25, 0.259], ["Ga", 0.0, 0.5, 0.259], ["Ga", 0.25, 0.75, 0.259], ["Ga", 0.5, 0.0, 0.259], ["Ga", 0.75, 0.25, 0.259], ["Ga", 0.5, 0.5, 0.259], ["Ga", 0.75, 0.75, 0.259], ["As", 0.125, 0.375, 0.2158], ["As", 0.375, 0.125, 0.2158], ["As", 0.125, 0.875, 0.2158], ["As", 0.375, 0.625, 0.2158], ["As", 0.625, 0.375, 0.2158], ["As", 0.875, 0.125, 0.2158], ["As", 0.625, 0.875, 0.2158], ["As", 0.875, 0.625, 0.2158], ["Ga", 0.0, 0.25, 0.1727], ["Ga", 0.25, 0.0, 0.1727], ["Ga", 0.0, 0.75, 0.1727], ["Ga", 0.25, 0.5, 0.1727], ["Ga", 0.5, 0.25, 0.1727], ["Ga", 0.75, 0.0, 0.1727], ["Ga", 0.5, 0.75, 0.1727], ["Ga", 0.75, 0.5, 0.1727], ["As", 0.125, 0.125, 0.1295], ["As", 0.375, 0.375, 0.1295], ["As", 0.125, 0.625, 0.1295], ["As", 0.375, 0.875, 0.1295], ["As", 0.625, 0.125, 0.1295], ["As", 0.875, 0.375, 0.1295], ["As", 0.625, 0.625, 0.1295], ["As", 0.875, 0.875, 0.1295], ["Ga", 0.991, 0.0061, 0.0848], ["Ga", 0.2435, 0.2559, 0.0877], ["Ga", 0.0044, 0.4982, 0.083], ["Ga", 0.247, 0.747, 0.0845], ["Ga", 0.4979, 0.0022, 0.0896], ["Ga", 0.7584, 0.2513, 0.0839], ["Ga", 0.4964, 0.5099, 0.0851], ["Ga", 0.7516, 0.7492, 0.0845], ["As", 0.1284, 0.3647, 0.0369], ["As", 0.3749, 0.131, 0.0502], ["As", 0.1096, 0.8728, 0.0441], ["As", 0.3779, 0.6357, 0.0374], ["As", 0.6365, 0.3918, 0.0447], ["As", 0.8805, 0.1318, 0.034], ["As", 0.6233, 0.8916, 0.0437], ["As", 0.8837, 0.6332, 0.0375], ["Ga", 0.0409, 0.216, 0.9847], ["Ga", 0.2447, 0.0034, 0.0122], ["Ga", 0.0004, 0.7613, 0.9895], ["Ga", 0.2908, 0.4575, 0.9987], ["Ga", 0.503, 0.2606, 0.0114], ["Ga", 0.7067, 0.0447, 0.9989], ["Ga", 0.4833, 0.8277, 0.994], ["Ga", 0.7511, 0.5155, 0.9963], ["Y", 0.0688, 0.7626, 0.8967], ["Y", 0.5817, 0.9445, 0.5284], ["O", 0.9347, 0.0673, 0.9081], ["O", 0.9335, 0.7174, 0.5325], ["O", 0.6746, 0.9779, 0.6522], ["Y", 0.9254, 0.4692, 0.7977], ["Y", 0.1025, 0.7129, 0.7529], ["Y", 0.3425, 0.9507, 0.6765], ["O", 0.2079, 0.0603, 0.813], ["Y", 0.5993, 0.9704, 0.8292], ["Y", 0.1041, 0.401, 0.8976], ["O", 0.7276, 0.4708, 0.8119], ["Y", 0.9013, 0.9295, 0.5216], ["Y", 0.2101, 0.9406, 0.5116], ["O", 0.25, 0.7639, 0.7939], ["O", 0.3172, 0.6495, 0.7082], ["O", 0.9428, 0.1545, 0.8191], ["O", 0.144, 0.1637, 0.4542], ["O", 0.8, 0.8295, 0.7143], ["Y", 0.8555, 0.2208, 0.8848], ["O", 0.0373, 0.3702, 0.5376], ["O", 0.7052, 0.2612, 0.4847], ["Y", 0.6499, 0.8093, 0.6207], ["Y", 0.0718, 0.5602, 0.5366], ["Y", 0.3806, 0.1135, 0.5802], ["O", 0.3771, 0.2781, 0.6233], ["O", 0.907, 0.6538, 0.771], ["O", 0.1914, 0.9265, 0.8899], ["Y", 0.3206, 0.9052, 0.837], ["O", 0.7485, 0.9127, 0.5672], ["Y", 0.7248, 0.474, 0.8821], ["Y", 0.4256, 0.4069, 0.9116], ["O", 0.5607, 0.4386, 0.6271], ["Y", 0.5076, 0.2709, 0.4863], ["Y", 0.0676, 0.0803, 0.5974], ["O", 0.2532, 0.729, 0.4901], ["O", 0.419, 0.3164, 0.7893], ["O", 0.4729, 0.9088, 0.7281], ["O", 0.5785, 0.0904, 0.5725], ["Y", 0.309, 0.6925, 0.9463], ["O", 0.9255, 0.3973, 0.8626], ["Y", 0.1864, 0.5985, 0.6574], ["O", 0.1703, 0.9922, 0.7058], ["O", 0.8536, 0.4901, 0.6745], ["O", 0.4453, 0.8319, 0.633], ["O", 0.3184, 0.3334, 0.4609], ["Y", 0.4304, 0.733, 0.7603], ["Y", 0.8586, 0.8334, 0.7976], ["O", 0.3256, 0.7175, 0.8811], ["O", 0.3407, 0.9228, 0.4541], ["Y", 0.385, 0.7545, 0.5792], ["O", 0.4566, 0.9746, 0.8878], ["Y", 0.4389, 0.1596, 0.7516], ["O", 0.2033, 0.1168, 0.5445], ["Y", 0.2906, 0.0628, 0.9234], ["O", 0.7145, 0.0776, 0.8678], ["Y", 0.7541, 0.083, 0.6042], ["O", 0.797, 0.6862, 0.6], ["O", 0.9449, 0.9562, 0.6304], ["Y", 0.9729, 0.9206, 0.6954], ["O", 0.2623, 0.4838, 0.5379], ["O", 0.7341, 0.9792, 0.7808], ["O", 0.2686, 0.4991, 0.943], ["O", 0.3966, 0.5542, 0.7872], ["O", 0.8942, 0.1284, 0.5553], ["Y", 0.7764, 0.6397, 0.714], ["O", 0.3823, 0.9288, 0.5476], ["O", 0.0697, 0.9071, 0.5594], ["O", 0.9239, 0.1087, 0.7221], ["O", 0.2844, 0.4085, 0.8632], ["Y", 0.8118, 0.1696, 0.7711], ["O", 0.3466, 0.9155, 0.9764], ["O", 0.0499, 0.2224, 0.6456], ["O", 0.4999, 0.7411, 0.948], ["Y", 0.5861, 0.1237, 0.9146], ["O", 0.3575, 0.5889, 0.6194], ["Y", 0.8574, 0.3154, 0.5262], ["O", 0.0938, 0.5877, 0.8714], ["Y", 0.306, 0.5353, 0.477], ["O", 0.9243, 0.8017, 0.9423], ["Y", 0.2805, 0.4291, 0.7454], ["O", 0.6779, 0.3005, 0.8998], ["Y", 0.2581, 0.5881, 0.834], ["Y", 0.2338, 0.228, 0.6687], ["Y", 0.4834, 0.5698, 0.6752], ["Y", 0.6545, 0.9676, 0.7169], ["O", 0.7031, 0.8161, 0.8585], ["Y", 0.1966, 0.2841, 0.5138], ["Y", 0.5334, 0.7348, 0.8816], ["O", 0.7476, 0.8495, 0.4866], ["O", 0.5657, 0.748, 0.5586], ["Y", 0.3219, 0.2204, 0.8394], ["O", 0.0152, 0.8906, 0.7641], ["O", 0.2493, 0.0563, 0.6262], ["O", 0.134, 0.5241, 0.7788], ["O", 0.2074, 0.4243, 0.6826], ["O", 0.6688, 0.6348, 0.464], ["O", 0.4158, 0.2152, 0.9], ["O", 0.7473, 0.2575, 0.6436], ["Y", 0.4058, 0.4245, 0.5842], ["O", 0.1062, 0.6408, 0.5972], ["O", 0.2359, 0.231, 0.7393], ["Y", 0.7445, 0.5034, 0.6209], ["O", 0.1753, 0.1917, 0.8852], ["O", 0.4856, 0.8094, 0.8194], ["O", 0.4942, 0.474, 0.4863], ["O", 0.5245, 0.0732, 0.4785], ["O", 0.6302, 0.1682, 0.732], ["O", 0.5938, 0.1591, 0.9819], ["Y", 0.7471, 0.6665, 0.5326], ["Y", 0.0596, 0.0468, 0.8591], ["O", 0.1313, 0.7166, 0.9601], ["O", 0.781, 0.4758, 0.5531], ["Y", 0.9054, 0.2979, 0.683], ["O", 0.3974, 0.2725, 0.539], ["O", 0.6924, 0.9809, 0.9485], ["O", 0.9591, 0.8654, 0.8538], ["O", 0.0604, 0.7354, 0.6859], ["O", 0.4827, 0.3993, 0.7116], ["O", 0.4421, 0.0711, 0.8099], ["O", 0.5394, 0.5395, 0.8806], ["O", 0.0359, 0.9594, 0.4773], ["O", 0.651, 0.6489, 0.6597], ["O", 0.414, 0.3598, 0.9793], ["Y", 0.8154, 0.9176, 0.904], ["Y", 0.1063, 0.0879, 0.7578], ["O", 0.7474, 0.5348, 0.944], ["Y", 0.9717, 0.7754, 0.5996], ["O", 0.1681, 0.1083, 0.9756], ["Y", 0.5534, 0.2697, 0.6665], ["O", 0.9934, 0.3003, 0.9408], ["O", 0.8841, 0.3423, 0.7504], ["O", 0.5924, 0.6206, 0.7394], ["Y", 0.5585, 0.458, 0.7778], ["O", 0.8966, 0.3789, 0.4592], ["O", 0.1106, 0.5246, 0.4702], ["O", 0.4173, 0.1283, 0.6849]]}, "structure_after_r2scan_melt": {"lattice_angstrom": [[11.336, 0.0, 0.0], [0.0, 11.336, 0.0], [0.0, 0.0, 32.829]], "sites_fractional": [["Ga", 0.028, 0.0032, 0.4317], ["Ga", 0.2318, 0.2404, 0.4178], ["Ga", 0.0081, 0.4736, 0.4431], ["Ga", 0.2842, 0.7751, 0.4384], ["Ga", 0.4797, 0.9954, 0.4317], ["Ga", 0.7865, 0.2833, 0.436], ["Ga", 0.5433, 0.5434, 0.4452], ["Ga", 0.7393, 0.7683, 0.4419], ["As", 0.1174, 0.3867, 0.3845], ["As", 0.3856, 0.1305, 0.3843], ["As", 0.1378, 0.8628, 0.3894], ["As", 0.3923, 0.6271, 0.3972], ["As", 0.6352, 0.3906, 0.3945], ["As", 0.877, 0.123, 0.3938], ["As", 0.627, 0.8839, 0.3923], ["As", 0.8828, 0.6317, 0.4003], ["Ga", 0.9987, 0.2484, 0.3456], ["Ga", 0.2513, 0.9987, 0.3451], ["Ga", 0.9977, 0.7481, 0.3487], ["Ga", 0.2585, 0.5072, 0.3471], ["Ga", 0.5126, 0.2627, 0.3453], ["Ga", 0.7497, 0.0035, 0.347], ["Ga", 0.506, 0.7531, 0.348], ["Ga", 0.7574, 0.5128, 0.3498], ["As", 0.125, 0.125, 0.3022], ["As", 0.375, 0.375, 0.3022], ["As", 0.125, 0.625, 0.3022], ["As", 0.375, 0.875, 0.3022], ["As", 0.625, 0.125, 0.3022], ["As", 0.875, 0.375, 0.3022], ["As", 0.625, 0.625, 0.3022], ["As", 0.875, 0.875, 0.3022], ["Ga", 0.0, 0.0, 0.259], ["Ga", 0.25, 0.25, 0.259], ["Ga", 0.0, 0.5, 0.259], ["Ga", 0.25, 0.75, 0.259], ["Ga", 0.5, 0.0, 0.259], ["Ga", 0.75, 0.25, 0.259], ["Ga", 0.5, 0.5, 0.259], ["Ga", 0.75, 0.75, 0.259], ["As", 0.125, 0.375, 0.2158], ["As", 0.375, 0.125, 0.2158], ["As", 0.125, 0.875, 0.2158], ["As", 0.375, 0.625, 0.2158], ["As", 0.625, 0.375, 0.2158], ["As", 0.875, 0.125, 0.2158], ["As", 0.625, 0.875, 0.2158], ["As", 0.875, 0.625, 0.2158], ["Ga", 0.0, 0.25, 0.1727], ["Ga", 0.25, 0.0, 0.1727], ["Ga", 0.0, 0.75, 0.1727], ["Ga", 0.25, 0.5, 0.1727], ["Ga", 0.5, 0.25, 0.1727], ["Ga", 0.75, 0.0, 0.1727], ["Ga", 0.5, 0.75, 0.1727], ["Ga", 0.75, 0.5, 0.1727], ["As", 0.125, 0.125, 0.1295], ["As", 0.375, 0.375, 0.1295], ["As", 0.125, 0.625, 0.1295], ["As", 0.375, 0.875, 0.1295], ["As", 0.625, 0.125, 0.1295], ["As", 0.875, 0.375, 0.1295], ["As", 0.625, 0.625, 0.1295], ["As", 0.875, 0.875, 0.1295], ["Ga", 0.9986, 0.9959, 0.0821], ["Ga", 0.243, 0.2554, 0.085], ["Ga", 0.0071, 0.4942, 0.0818], ["Ga", 0.2489, 0.7484, 0.0845], ["Ga", 0.5022, 0.0025, 0.0876], ["Ga", 0.7566, 0.2397, 0.0858], ["Ga", 0.4989, 0.5067, 0.0882], ["Ga", 0.7518, 0.749, 0.0835], ["As", 0.1255, 0.3712, 0.0331], ["As", 0.3694, 0.1194, 0.0473], ["As", 0.1095, 0.8577, 0.0372], ["As", 0.3766, 0.6216, 0.0399], ["As", 0.6214, 0.3712, 0.0488], ["As", 0.8797, 0.1229, 0.0329], ["As", 0.6185, 0.8807, 0.042], ["As", 0.8658, 0.6174, 0.0375], ["Ga", 0.0265, 0.1776, 0.9739], ["Ga", 0.2523, 0.989, 0.0039], ["Ga", 0.9743, 0.7405, 0.9856], ["Ga", 0.2856, 0.4761, 0.9941], ["Ga", 0.4931, 0.251, 0.01], ["Ga", 0.7003, 0.0356, 0.9975], ["Ga", 0.4685, 0.7821, 0.0001], ["Ga", 0.7402, 0.4699, 0.9988], ["Y", 0.9874, 0.4742, 0.9338], ["Y", 0.1392, 0.6378, 0.5303], ["O", 0.8521, 0.8021, 0.8313], ["O", 0.8343, 0.7243, 0.6695], ["O", 0.3105, 0.9947, 0.5497], ["Y", 0.6902, 0.5824, 0.6667], ["Y", 0.9805, 0.3871, 0.7726], ["Y", 0.1813, 0.9016, 0.7197], ["O", 0.9259, 0.1083, 0.933], ["Y", 0.1959, 0.6723, 0.9019], ["Y", 0.0145, 0.1998, 0.8736], ["O", 0.0433, 0.7754, 0.7529], ["Y", 0.6975, 0.06, 0.5129], ["Y", 0.9323, 0.9112, 0.535], ["O", 0.103, 0.5414, 0.7842], ["O", 0.3292, 0.2516, 0.7079], ["O", 0.5501, 0.7314, 0.6592], ["O", 0.1382, 0.1215, 0.4381], ["O", 0.7292, 0.3759, 0.6664], ["Y", 0.7503, 0.2263, 0.9357], ["O", 0.6372, 0.6623, 0.4685], ["O", 0.7064, 0.2401, 0.4824], ["Y", 0.4209, 0.6408, 0.6146], ["Y", 0.246, 0.4849, 0.73], ["Y", 0.0104, 0.1678, 0.5905], ["O", 0.1114, 0.8115, 0.6621], ["O", 0.3283, 0.5101, 0.6684], ["O", 0.5423, 0.768, 0.788], ["Y", 0.2266, 0.4283, 0.8387], ["O", 0.6972, 0.0374, 0.6578], ["Y", 0.7021, 0.3954, 0.7457], ["Y", 0.7141, 0.432, 0.8569], ["O", 0.2955, 0.6759, 0.7413], ["Y", 0.4918, 0.2637, 0.4745], ["Y", 0.1836, 0.4669, 0.6224], ["O", 0.2662, 0.7313, 0.4922], ["O", 0.3998, 0.1262, 0.8113], ["O", 0.0857, 0.3772, 0.7144], ["O", 0.5586, 0.4991, 0.6232], ["Y", 0.9852, 0.9206, 0.7964], ["O", 0.0863, 0.7602, 0.8522], ["Y", 0.9741, 0.6542, 0.7063], ["O", 0.5022, 0.2168, 0.634], ["O", 0.0428, 0.9628, 0.5905], ["O", 0.1121, 0.4746, 0.5625], ["O", 0.5011, 0.4541, 0.4894], ["Y", 0.2919, 0.9989, 0.8429], ["Y", 0.7764, 0.1575, 0.8144], ["O", 0.6354, 0.5305, 0.9617], ["O", 0.3729, 0.9046, 0.4587], ["Y", 0.9285, 0.3805, 0.6612], ["O", 0.1894, 0.9213, 0.7918], ["Y", 0.4331, 0.2601, 0.7669], ["O", 0.8299, 0.4831, 0.8055], ["Y", 0.8507, 0.9468, 0.9037], ["O", 0.4149, 0.0892, 0.9024], ["Y", 0.3945, 0.8293, 0.5293], ["O", 0.0229, 0.5613, 0.6479], ["O", 0.3496, 0.4877, 0.5753], ["Y", 0.8499, 0.0843, 0.714], ["O", 0.3619, 0.3411, 0.8807], ["O", 0.8409, 0.246, 0.7561], ["O", 0.3048, 0.5486, 0.9422], ["O", 0.4305, 0.9702, 0.6245], ["O", 0.866, 0.096, 0.5429], ["Y", 0.6845, 0.8811, 0.8149], ["O", 0.2319, 0.0385, 0.6688], ["O", 0.0509, 0.9588, 0.4864], ["O", 0.6303, 0.8149, 0.8765], ["O", 0.3739, 0.8462, 0.8751], ["Y", 0.5084, 0.2055, 0.8616], ["O", 0.3708, 0.9037, 0.9782], ["O", 0.8582, 0.5032, 0.7164], ["O", 0.5443, 0.7625, 0.952], ["Y", 0.2744, 0.2098, 0.926], ["O", 0.0347, 0.0394, 0.7302], ["Y", 0.8073, 0.3394, 0.5343], ["O", 0.3886, 0.9105, 0.7157], ["Y", 0.236, 0.3706, 0.5245], ["O", 0.0679, 0.6419, 0.9543], ["Y", 0.1928, 0.715, 0.7973], ["O", 0.6444, 0.0533, 0.8471], ["Y", 0.4777, 0.7045, 0.8474], ["Y", 0.4238, 0.0695, 0.6802], ["Y", 0.9605, 0.7685, 0.6192], ["Y", 0.6278, 0.8863, 0.6194], ["O", 0.6976, 0.0071, 0.94], ["Y", 0.2054, 0.0824, 0.4995], ["Y", 0.6998, 0.6781, 0.9239], ["O", 0.4182, 0.2674, 0.5369], ["O", 0.7144, 0.5033, 0.5447], ["Y", 0.4773, 0.4608, 0.9258], ["O", 0.8402, 0.5579, 0.8934], ["O", 0.5938, 0.989, 0.5606], ["O", 0.3023, 0.6162, 0.8451], ["O", 0.8239, 0.274, 0.8708], ["O", 0.7737, 0.8557, 0.4914], ["O", 0.1794, 0.109, 0.8781], ["O", 0.1215, 0.5054, 0.4807], ["Y", 0.4589, 0.1171, 0.5762], ["O", 0.9339, 0.1841, 0.6654], ["O", 0.7833, 0.8132, 0.5855], ["Y", 0.5339, 0.4224, 0.5592], ["O", 0.0803, 0.2971, 0.9332], ["O", 0.5792, 0.5298, 0.7168], ["O", 0.295, 0.2631, 0.4695], ["O", 0.5294, 0.0749, 0.4777], ["O", 0.7998, 0.9933, 0.7721], ["O", 0.6119, 0.1687, 0.9835], ["Y", 0.703, 0.6934, 0.536], ["Y", 0.9391, 0.6256, 0.8414], ["O", 0.0887, 0.5227, 0.878], ["O", 0.6473, 0.2493, 0.5641], ["Y", 0.711, 0.2132, 0.6275], ["O", 0.2785, 0.7504, 0.5818], ["O", 0.8697, 0.7991, 0.9453], ["O", 0.5684, 0.2676, 0.7214], ["O", 0.3362, 0.4117, 0.7813], ["O", 0.5796, 0.5678, 0.8786], ["O", 0.607, 0.322, 0.904], ["O", 0.0728, 0.3081, 0.822], ["O", 0.8925, 0.377, 0.4666], ["O", 0.5327, 0.7244, 0.564], ["O", 0.3854, 0.337, 0.9751], ["Y", 0.5087, 0.9287, 0.9191], ["Y", 0.47, 0.7362, 0.7263], ["O", 0.6168, 0.3116, 0.8082], ["Y", 0.226, 0.9179, 0.6132], ["O", 0.1699, 0.0993, 0.9726], ["Y", 0.1354, 0.1956, 0.6912], ["O", 0.8371, 0.3775, 0.9653], ["O", 0.1211, 0.2906, 0.6329], ["O", 0.9232, 0.0485, 0.8452], ["Y", 0.4862, 0.3777, 0.6731], ["O", 0.8751, 0.3049, 0.5964], ["O", 0.1376, 0.2099, 0.5407], ["O", 0.9931, 0.7319, 0.5535]]}, "structure_after_r2scan": {"lattice_angstrom": [[11.336, 0.0, 0.0], [0.0, 11.336, 0.0], [0.0, 0.0, 32.829]], "sites_fractional": [["Ga", 0.0222, 0.0126, 0.4301], ["Ga", 0.233, 0.2369, 0.4198], ["Ga", 0.0089, 0.4773, 0.4413], ["Ga", 0.2777, 0.7791, 0.4368], ["Ga", 0.4926, 0.9851, 0.4332], ["Ga", 0.7796, 0.2975, 0.439], ["Ga", 0.5268, 0.5404, 0.4442], ["Ga", 0.7366, 0.7509, 0.439], ["As", 0.1207, 0.3836, 0.386], ["As", 0.3866, 0.1248, 0.3861], ["As", 0.131, 0.8703, 0.3898], ["As", 0.3819, 0.63, 0.3951], ["As", 0.6289, 0.3911, 0.3943], ["As", 0.8687, 0.1311, 0.3952], ["As", 0.6279, 0.8745, 0.3903], ["As", 0.8825, 0.6268, 0.3987], ["Ga", 0.9959, 0.2475, 0.3465], ["Ga", 0.2505, 0.9988, 0.3451], ["Ga", 0.9988, 0.7461, 0.348], ["Ga", 0.256, 0.5073, 0.3467], ["Ga", 0.5095, 0.2582, 0.3457], ["Ga", 0.7511, 0.0041, 0.3475], ["Ga", 0.501, 0.7493, 0.3469], ["Ga", 0.7577, 0.5089, 0.3484], ["As", 0.125, 0.125, 0.3022], ["As", 0.375, 0.375, 0.3022], ["As", 0.125, 0.625, 0.3022], ["As", 0.375, 0.875, 0.3022], ["As", 0.625, 0.125, 0.3022], ["As", 0.875, 0.375, 0.3022], ["As", 0.625, 0.625, 0.3022], ["As", 0.875, 0.875, 0.3022], ["Ga", 0.0, 0.0, 0.259], ["Ga", 0.25, 0.25, 0.259], ["Ga", 0.0, 0.5, 0.259], ["Ga", 0.25, 0.75, 0.259], ["Ga", 0.5, 0.0, 0.259], ["Ga", 0.75, 0.25, 0.259], ["Ga", 0.5, 0.5, 0.259], ["Ga", 0.75, 0.75, 0.259], ["As", 0.125, 0.375, 0.2158], ["As", 0.375, 0.125, 0.2158], ["As", 0.125, 0.875, 0.2158], ["As", 0.375, 0.625, 0.2158], ["As", 0.625, 0.375, 0.2158], ["As", 0.875, 0.125, 0.2158], ["As", 0.625, 0.875, 0.2158], ["As", 0.875, 0.625, 0.2158], ["Ga", 0.0, 0.25, 0.1727], ["Ga", 0.25, 0.0, 0.1727], ["Ga", 0.0, 0.75, 0.1727], ["Ga", 0.25, 0.5, 0.1727], ["Ga", 0.5, 0.25, 0.1727], ["Ga", 0.75, 0.0, 0.1727], ["Ga", 0.5, 0.75, 0.1727], ["Ga", 0.75, 0.5, 0.1727], ["As", 0.125, 0.125, 0.1295], ["As", 0.375, 0.375, 0.1295], ["As", 0.125, 0.625, 0.1295], ["As", 0.375, 0.875, 0.1295], ["As", 0.625, 0.125, 0.1295], ["As", 0.875, 0.375, 0.1295], ["As", 0.625, 0.625, 0.1295], ["As", 0.875, 0.875, 0.1295], ["Ga", 0.9972, 0.9953, 0.0814], ["Ga", 0.2406, 0.2576, 0.0845], ["Ga", 0.005, 0.4964, 0.0804], ["Ga", 0.2421, 0.746, 0.083], ["Ga", 0.4983, 0.0011, 0.0883], ["Ga", 0.7579, 0.2443, 0.0846], ["Ga", 0.496, 0.5074, 0.0873], ["Ga", 0.7493, 0.7487, 0.0835], ["As", 0.1191, 0.364, 0.0328], ["As", 0.3613, 0.1142, 0.0478], ["As", 0.1034, 0.8532, 0.0359], ["As", 0.3701, 0.6189, 0.0396], ["As", 0.6154, 0.3694, 0.0494], ["As", 0.8733, 0.1176, 0.0328], ["As", 0.6118, 0.8756, 0.0428], ["As", 0.8575, 0.6118, 0.036], ["Ga", 0.0167, 0.1634, 0.9724], ["Ga", 0.2489, 0.9794, 0.0035], ["Ga", 0.9585, 0.7284, 0.9826], ["Ga", 0.2784, 0.4671, 0.9929], ["Ga", 0.4858, 0.2446, 0.01], ["Ga", 0.6908, 0.0251, 0.9978], ["Ga", 0.4627, 0.7754, 0.0002], ["Ga", 0.7295, 0.4618, 0.9972], ["Y", 0.9749, 0.4601, 0.931], ["Y", 0.1175, 0.6518, 0.5316], ["O", 0.8374, 0.7796, 0.8237], ["O", 0.8262, 0.7033, 0.6587], ["O", 0.2913, 0.9879, 0.5487], ["Y", 0.6839, 0.5685, 0.6634], ["Y", 0.9656, 0.3673, 0.7754], ["Y", 0.1732, 0.8683, 0.7175], ["O", 0.9113, 0.0937, 0.9318], ["Y", 0.184, 0.6571, 0.8998], ["Y", 0.0039, 0.1783, 0.8738], ["O", 0.025, 0.7574, 0.7504], ["Y", 0.6728, 0.1247, 0.5267], ["Y", 0.9082, 0.9216, 0.5287], ["O", 0.079, 0.5279, 0.7839], ["O", 0.31, 0.1837, 0.7151], ["O", 0.5348, 0.7177, 0.6572], ["O", 0.1304, 0.1288, 0.4393], ["O", 0.7048, 0.3543, 0.6658], ["Y", 0.7398, 0.2151, 0.9352], ["O", 0.6247, 0.655, 0.4665], ["O", 0.6914, 0.2812, 0.4869], ["Y", 0.4139, 0.6253, 0.6103], ["Y", 0.2079, 0.4749, 0.7228], ["Y", 0.0009, 0.1672, 0.592], ["O", 0.083, 0.7896, 0.6583], ["O", 0.3224, 0.4789, 0.6652], ["O", 0.5286, 0.7478, 0.7872], ["Y", 0.2151, 0.4123, 0.8361], ["O", 0.6657, 0.0142, 0.6679], ["Y", 0.6901, 0.3868, 0.7445], ["Y", 0.7041, 0.4148, 0.856], ["O", 0.2686, 0.6633, 0.7345], ["Y", 0.4882, 0.2599, 0.4686], ["Y", 0.1788, 0.4271, 0.6199], ["O", 0.2454, 0.7311, 0.4894], ["O", 0.3902, 0.1088, 0.812], ["O", 0.062, 0.3275, 0.7203], ["O", 0.5534, 0.494, 0.6187], ["Y", 0.9692, 0.9036, 0.7934], ["O", 0.0737, 0.7412, 0.8493], ["Y", 0.9661, 0.6473, 0.6996], ["O", 0.4812, 0.2028, 0.637], ["O", 0.0293, 0.9639, 0.5891], ["O", 0.117, 0.4904, 0.5631], ["O", 0.4706, 0.4505, 0.4875], ["Y", 0.2783, 0.9823, 0.8421], ["Y", 0.7638, 0.1441, 0.8138], ["O", 0.6236, 0.5149, 0.9591], ["O", 0.3804, 0.8943, 0.4598], ["Y", 0.9201, 0.359, 0.6661], ["O", 0.1806, 0.8978, 0.7898], ["Y", 0.4097, 0.2452, 0.7672], ["O", 0.8119, 0.4671, 0.802], ["Y", 0.8271, 0.9363, 0.9022], ["O", 0.4051, 0.075, 0.9029], ["Y", 0.3725, 0.823, 0.5272], ["O", 0.0661, 0.5092, 0.6674], ["O", 0.3518, 0.4599, 0.5729], ["Y", 0.8261, 0.0656, 0.7133], ["O", 0.3481, 0.3233, 0.8787], ["O", 0.8215, 0.2319, 0.7522], ["O", 0.295, 0.5348, 0.9411], ["O", 0.4093, 0.9483, 0.6226], ["O", 0.8606, 0.1109, 0.5429], ["Y", 0.6703, 0.8643, 0.8127], ["O", 0.2168, 0.004, 0.6687], ["O", 0.0387, 0.9702, 0.4853], ["O", 0.6232, 0.7998, 0.8758], ["O", 0.3599, 0.8274, 0.8745], ["Y", 0.5016, 0.1839, 0.8603], ["O", 0.3674, 0.8954, 0.9761], ["O", 0.8415, 0.4958, 0.7103], ["O", 0.5392, 0.7484, 0.9523], ["Y", 0.2658, 0.1936, 0.9251], ["O", 0.0128, 0.014, 0.7284], ["Y", 0.8308, 0.3711, 0.5382], ["O", 0.3788, 0.882, 0.7162], ["Y", 0.2361, 0.3923, 0.5206], ["O", 0.0509, 0.6311, 0.9507], ["Y", 0.1799, 0.6964, 0.7953], ["O", 0.6418, 0.0372, 0.8482], ["Y", 0.4658, 0.6867, 0.8465], ["Y", 0.4105, 0.0415, 0.6828], ["Y", 0.9279, 0.8016, 0.6141], ["Y", 0.6028, 0.8823, 0.6207], ["O", 0.6835, 0.9974, 0.9402], ["Y", 0.1881, 0.0923, 0.5027], ["Y", 0.6886, 0.6624, 0.922], ["O", 0.4668, 0.2378, 0.534], ["O", 0.7159, 0.5188, 0.544], ["Y", 0.4678, 0.4421, 0.9234], ["O", 0.8296, 0.5418, 0.8901], ["O", 0.5964, 0.0454, 0.5808], ["O", 0.2915, 0.599, 0.8424], ["O", 0.8171, 0.2568, 0.8691], ["O", 0.7826, 0.8256, 0.4874], ["O", 0.172, 0.094, 0.878], ["O", 0.1137, 0.5088, 0.4821], ["Y", 0.4196, 0.1123, 0.5821], ["O", 0.8849, 0.1607, 0.6565], ["O", 0.7586, 0.8404, 0.5803], ["Y", 0.544, 0.4138, 0.5549], ["O", 0.0673, 0.2793, 0.932], ["O", 0.5699, 0.5274, 0.7146], ["O", 0.2914, 0.2558, 0.4734], ["O", 0.5548, 0.0734, 0.4745], ["O", 0.7806, 0.9804, 0.7721], ["O", 0.6092, 0.1664, 0.9845], ["Y", 0.6946, 0.7036, 0.5332], ["Y", 0.9297, 0.6103, 0.837], ["O", 0.0795, 0.5062, 0.8767], ["O", 0.6829, 0.2792, 0.5699], ["Y", 0.6896, 0.1861, 0.6299], ["O", 0.2629, 0.7362, 0.5772], ["O", 0.8521, 0.7847, 0.9426], ["O", 0.5466, 0.2716, 0.724], ["O", 0.3022, 0.3982, 0.7747], ["O", 0.5664, 0.5494, 0.8765], ["O", 0.5976, 0.3043, 0.9026], ["O", 0.065, 0.2897, 0.8232], ["O", 0.8952, 0.3835, 0.4665], ["O", 0.519, 0.7354, 0.5623], ["O", 0.3828, 0.3293, 0.9743], ["Y", 0.4974, 0.9109, 0.9183], ["Y", 0.4571, 0.709, 0.7243], ["O", 0.6107, 0.2889, 0.8099], ["Y", 0.2068, 0.8992, 0.6123], ["O", 0.1642, 0.0876, 0.9718], ["Y", 0.1269, 0.1574, 0.697], ["O", 0.8265, 0.3671, 0.964], ["O", 0.1182, 0.253, 0.6387], ["O", 0.9108, 0.0277, 0.8445], ["Y", 0.4876, 0.3704, 0.6705], ["O", 0.915, 0.342, 0.5973], ["O", 0.1463, 0.2269, 0.5461], ["O", 0.9644, 0.7414, 0.5526]]}, "definitions": "The barrier for holes is the channel's valence edge less the insulator's, and that for electrons is the insulator's conduction edge less the channel's. By our own rule, the glass's valence edge passes over one filled level for every 20 anions, which in oxides usually puts it 0.2 to 0.7 eV under the highest, and with nitrogen can put it further. Its conduction edge passes over up to as many empty levels that are spread over fewer than ten atoms.", "run_times": ["r²SCAN and HSE06 on the channel's crystal in our DFT code (8 atoms): 46 s on 16 vCPUs (Intel Xeon).", "melt, quench and vibrations of the glass with PET-MAD, 6 runs (100 atoms): 794 to 1,457 s each on 4 vCPUs (AMD EPYC, Intel Xeon).", "r²SCAN relaxation of the glass in our DFT code, 6 runs (100 atoms): 71 to 793 s each on 16 vCPUs (AMD EPYC, Intel Xeon).", "levels of the glass in our DFT code, once with HSE06 and twice with dielectric-dependent PBE0, 6 runs (100 atoms): 268 to 374 s each on 16 vCPUs (AMD EPYC, Intel Xeon).", "melt and quench of the insulator on the channel with PET-MAD, 4 runs (225 atoms): 524 to 1,067 s each on 16 vCPUs (AMD EPYC, Intel Xeon).", "r²SCAN dynamics of the stack in our DFT code, 156 runs (225 atoms): 724 to 4,167 s each on 16 vCPUs (AMD EPYC, Intel Xeon).", "r²SCAN relaxation of the stack in our DFT code, 8 runs (225 atoms): 212 to 365 s each on 16 vCPUs (AMD EPYC, Intel Xeon)."]}